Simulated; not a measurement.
{"film": "amorphous In–Ga–Zn oxide (In:Ga:Zn = 1:4:1)", "defect": "one added H", "method": "Plane-wave PAW DFT in VASP 6.6.1, with the potentials In_d, Ga_d_GW, Zn, O and H, at 450 eV, in a periodic amorphous cell of about 72 metal atoms, made self-consistent at the one k-point (¼, ¼, ¼). Each run begins with a rough one in PBEsol, which in a charged cell gives a BRMIX warning, as it starts from neutral atoms. Every run is a single point at a structure that r²SCAN relaxed in our DFT code, in a cell that a learned potential had quenched. A defect's structure is a minimum from a search about one site. It needn't be the lowest there, nor its charge the stable one. The cell has one defect for about 100 O, and a uniform background cancels any charge. Its O are matched to the perfect film's by the least movement, which also names any vacant site, and a distance from the defect is from the nearest of that site and its H. r²SCAN and LAK are meta-GGAs, and HSE06 is a screened hybrid. A shift is a core electron's binding energy, as XPS sees it, less its element's mean in the perfect cell. An initial-state shift has no hole, and is that of the depth of r²SCAN's 1s level, for the metals too. A shift with the hole comes from the cost in total energy of taking an electron from one atom's O 1s, In 3d, Ga 2p or Zn 2p shell and out of the cell, while the valence electrons relax, without spin, and the atoms and the other core electrons are held. That cost less the 1s level's depth is set against its mean over eight O, or two atoms of that metal, drawn at random from the perfect cell, and the difference is added to the initial-state shift. A defect's cell is aligned with the perfect one on the levels of the half of the atoms that lie furthest from the defect. The atoms described are any hydroxyl's O, the nearest metal to any H on metal and, where electrons are trapped, the nearby metal or pair of metals whose spheres gain most s electrons in r²SCAN. Beside an H, those must also match the metals that hold the electrons in our DFT code. If that leaves no O or no metal, the most changed one is added, which is that within 4 Å whose 1s level the defect moves most, up or down. In, Ga and Zn count as bonded to O within 2.65, 2.35 and 2.5 Å, and to H within 2.45, 2.2 and 2.25, and H to O within 1.3.", "film's_making": "The film is modelled by 8 cubic, periodic and stoichiometric cells of 174 atoms, with no surface and no hydrogen of their own. A learned potential cooled each from a melt, at 10 K/ps from 1,900 to 700 K, at no pressure. r²SCAN relaxed the cells to zero pressure, though a cube keeps a shear stress of about 1 GPa, and aged them: it put a vacancy (neutral, and +2) or a proton at each O, or a hydride beside each metal atom, relaxed, undid that and relaxed again, and kept any form that was over 0.04 eV lower with no O–O or metal–metal bond. A wider search can still find lower ones. A sputtered or ALD film isn't made so, and its structure may differ.", "known_errors": "An initial-state shift can have the wrong sign beside a defect: in our first 450 or so defects, r²SCAN's hole added 0.4 to 1.0 eV at a hydroxyl, and took 0.3 to 1.0 eV from a metal with trapped electrons, 0.2 ± 0.1 from a hydride's metal and 0.1 ± 0.2 from an O beside a vacancy. Beside a charged defect that was alone, with no free carriers, the shifts would be roughly 0.2 eV higher for each positive charge and lower for each negative one, which can be 100% of them, and that isn't added. The few drawn atoms leave the zero of the shifts with a hole unsure by about 0.04 eV, or 8% of a shift of 0.5 eV. In five defects' cells, a cutoff of 600 eV or four k-points moved r²SCAN's shifts by at most 0.01 eV, or 2% of their mean size. Between gases, such shifts were within about 5% of those of PySCF with all electrons, though each metal had only two or three gases. No larger cell was tried, and no second code has repeated a film.", "lab_check": "Against hydroxyls' measured O 1s shifts in eight crystalline hydroxides and oxyhydroxides, r²SCAN's were 14% (0.16 eV) off on average, mostly too small, which passes our bar of 25%. LAK's and HSE06's were 12% off. In amorphous InGaZnO₄, ZnGa₂O₄ and ZnAl₂O₄, seven separations of O 1s from a metal's line, less the same in that metal's own oxide, were 92% (0.23 eV) off in r²SCAN, which misses that bar, though the sources themselves scatter by 0.1 to 0.3 eV. The shifts of metal–metal bonds in GaSe and InSe had the right sign and were 33% too small, but are too few for a test. No shift at a vacancy or a hydride was checked.", "series": "XPS shifts: added H atoms in amorphous In–Ga–Zn oxide (In:Ga:Zn = 1:4:1)", "cell": {"name": "cell 7, site 170", "atoms_with_no_defect": "In12 Ga48 Zn12 O102", "side_Å": 12.89, "film's_density_g/cm³": 5.53}, "charge": "−1", "hydrogen_is": "H on metal", "atoms_within_4_Å_of_the_defect_or_described_below,_by_their_numbers_in_this_cell,_xyz_in_Å": "H 174: 0.00 0.00 0.00; Ga 49: 0.11 -1.59 0.04; Zn 68: 0.45 1.59 -0.71; O 151: -1.60 1.71 -0.87; O 155: -0.18 2.27 1.26; O 101: -1.03 -1.96 -1.39; O 170: 1.42 -0.08 2.26; O 130: 1.83 -1.90 -0.59; O 148: 2.56 0.86 -0.43; Ga 22: -0.01 1.00 2.61; Ga 56: -2.09 1.73 0.88; O 79: -1.74 0.46 2.22; O 149: -0.23 -2.31 1.67; O 107: 0.88 1.06 -2.64; In 5: 2.11 -0.55 -2.19; Ga 27: 2.93 0.34 1.33; Zn 66: -2.95 -0.94 1.79; O 142: 1.30 3.44 -0.73; Zn 67: 1.17 -1.94 3.09; Zn 62: -2.62 -2.84 -0.78", "about_this_form": ["This form came from a search for H on metal, which usually isn't the lowest at this charge: in r²SCAN a hydroxyl beside a metal–metal bond is often lower.", "The film doesn't go back once this defect is undone, so its changes include a lasting rearrangement."], "atoms": [{"line": "O 1s of atom 149", "is": "the most changed O within 4 Å", "neighbours_(and_how_many_O_each_metal_has)": "Ga at 1.82 Å (3 O), Ga at 1.86 Å (5 O), Zn at 2.02 Å (5 O)", "from_the_defect_Å": 2.86, "in_the_perfect_film": "Ga at 1.89 Å (4 O), Ga at 1.92 Å (5 O), Zn at 2.07 Å (4 O), Zn at 2.10 Å (5 O)", "moved_from_there_Å": 0.12, "initial-state_shift_in_r²SCAN_eV": -0.6, "of_which_the_change_from_the_perfect_film_eV": -0.67, "shift_with_the_hole_eV": {"r²SCAN": -0.57, "LAK": -0.57, "HSE06": -0.6}}, {"line": "Ga 2p of atom 49", "is": "the nearest metal to an H on metal", "neighbours": "O at 1.82, 1.86 and 1.87 Å; H at 1.59 Å; nearest metal Zn at 3.11 Å", "from_the_defect_Å": 1.59, "in_the_perfect_film": "O at 1.83, 1.84, 1.89 and 1.95 Å; nearest metal Ga at 2.77 Å", "moved_from_there_Å": 1.15, "initial-state_shift_in_r²SCAN_eV": -0.27, "of_which_the_change_from_the_perfect_film_eV": -0.59, "shift_with_the_hole_eV": {"r²SCAN": -0.45, "LAK": -0.47, "HSE06": -0.47}}], "other_atoms_within_4_Å": {"columns": "the atom (and its neighbours), its distance from the defect in Å, its initial-state shift in r²SCAN, and the change in that from the perfect film, in eV", "rows": ["Zn 68 (5 O and 1 H, was 5 O) 1.80 0.10 -0.09", "O 151 (Ga2Zn) 2.50 -0.37 -0.21", "O 155 (Ga3Zn) 2.60 -0.16 -0.03", "O 101 (Ga2Zn) 2.61 -0.20 -0.30", "O 170 (Ga2Zn) 2.67 0.03 -0.05", "O 130 (In2Ga) 2.70 -0.11 -0.34", "O 148 (In2GaZn) 2.73 0.03 -0.22", "Ga 22 (4 O) 2.79 -0.15 0.05", "Ga 56 (5 O) 2.85 -0.23 0.08", "O 79 (Ga2Zn) 2.86 -0.14 -0.15", "O 107 (InGaZn) 2.98 0.08 -0.08", "In 5 (5 O) 3.09 -0.15 -0.15", "Ga 27 (4 O) 3.24 0.06 -0.06", "Zn 66 (4 O) 3.58 0.01 -0.21", "O 142 (In2GaZn) 3.75 0.16 -0.10", "Zn 67 (5 O) 3.83 -0.67 -0.13", "Zn 62 (4 O) 3.94 -0.14 -0.13"]}, "initial-state_shifts_in_r²SCAN_of_the_cell's_102_O": {"mean_change_from_the_perfect_film_of_the_10_within_4_Å_eV": -0.21, "greatest_eV": {"here": 1.11, "at_the_same_sites_in_the_perfect_film": 1.22}, "number_over_+0.8_eV": {"here": 3, "at_the_same_sites_in_the_perfect_film": 3}}, "rough_addition_to_the_shifts_beside_the_defect_if_it_were_alone,_with_no_background_or_free_carriers,_as_a_point_charge_in_the_film's_calculated_static_permittivity_eV": -0.22, "mean_seconds_for_one_hole_on_16_vCPUs,_with_the_last_two_starting_from_r²SCAN's_orbitals": {"the start in PBEsol": 286, "r²SCAN": 447, "LAK": 430, "HSE06": 2897}, "run_times": ["r²SCAN ground state, with core levels and field gradients, in VASP, 2 runs (174 to 175 atoms): 818 to 881 s each on 16 vCPUs (AMD EPYC).", "single points with a core hole in r²SCAN, then LAK, then HSE06, in VASP, 2 runs (175 atoms): 4,001 to 4,122 s each on 16 vCPUs (AMD EPYC, Intel Xeon).", "LAK ground state, with core levels and field gradients, in VASP (175 atoms): 864 s on 16 vCPUs (Intel Xeon).", "HSE06 ground state, with core levels and field gradients, in VASP (175 atoms): 3,398 s on 16 vCPUs (AMD EPYC)."]}